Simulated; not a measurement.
{"formula": "CsRbGd2Te4", "space_group": "P-6m2", "property": "refractive index and optical absorption", "method": {"name": "r²SCAN+rVV10 by independent particles, moved to HSE06's gap, without excitons, local fields, phonons or spin–orbit coupling", "program": "dft", "known_error": "We have no test on magnets, and in our tests on 54 other crystals with direct gaps over 1.2 eV, it missed the refractive index measured below the gap by 3% on average."}, "notes": ["In a magnet one shift for all transitions is crude, and those within an ion's own shell, which colour many such crystals, are missing. If p, d or f levels of Te form a band edge, spin–orbit coupling mixes them, which can brighten a weak or forbidden transition, though not one that parity forbids, and can shrink the spread between polarisations. r²SCAN+rVV10 misplaces the f levels of Gd, so the transitions from or to them are unreliable.", "The onsets share the error of HSE06's gap. In our tests on 150 semiconductors to which it gave 1 to 4 eV, HSE06 missed the measured gap by 0.3 eV on average, and was up to about 1 eV too narrow in ionic ones.", "The remaining notes are on the crystal's structure and ground state.", "The gap in r²SCAN+rVV10 is typically 20 to 30% too narrow, by our tests.", "With spin–orbit coupling a gap in r²SCAN+rVV10 is usually too narrow, so it needn't be nearer the real one than the gap without.", "r²SCAN+rVV10 can choose the wrong magnetic order, or give one to a crystal that really has none."], "caution": "Some of these results are doubtful; see the notes after them.", "values": {"refractive_index_at_long_wavelengths": 2.49, "electronic_permittivity": 6.2, "refractive_index_at_589_nm": 2.84, "refractive_index_at_589_nm_by_polarisation": {"across c": 2.93, "along c": 2.65}, "birefringence_at_long_wavelengths": 0.134, "birefringence_at_589_nm": 0.308, "abbe_number": null, "onset_of_direct_absorption_at_1_per_μm_eV": 2.32, "onset_above_band_gap_eV": 0.33, "onset_of_direct_absorption_at_10_per_μm_eV": 2.75, "direct_absorption_at_589_nm_per_μm": 0.32, "efficiency_of_an_ideal_solar_cell_0.5_μm_thick_by_direct_absorption_percent": 15.3}, "structure": {"cell": {"a": 4.526, "c": 17.317}, "sites": [["Cs", "1a", 0, 0, 0], ["Rb", "1d", "1/3", "2/3", 0.5], ["Gd", "2i", "2/3", "1/3", 0.256], ["Te", "2g", 0, 0, 0.355], ["Te", "2h", "1/3", "2/3", 0.157]], "relaxed_in": "r²SCAN+rVV10", "starting_structure": "a calculated one from the Open Quantum Materials Database"}, "ground_state": {"method": "r²SCAN+rVV10", "program": "dft", "energy_above_hull_meV_per_atom": 1, "magnetic_order": "antiferromagnetic"}, "notes_on_the_results": {"notes": ["Every transition is moved up by 0.34 eV, which makes the least direct gap 1.99 eV, as in HSE06. That is also its band gap.", "The transition across r²SCAN+rVV10's least direct gap is weak: its Kane energy 2|p|²/m is 0.23 eV, as a mean over polarisations (0.34 across c and 0.00 along c). That is summed over the 4 transitions within about 0.03 eV of the lowest. The first transition at that point whose mean Kane energy is 1 eV or more lies 0.74 eV higher.", "Direct absorption that is under 1 per μm, but can still matter in a thick piece, begins at the least direct gap of 1.99 eV.", "Some polarisation reaches 1 per μm at 2.13 eV, and at 2.60 eV all of them do, a spread of 0.47 eV. By axis, it is first reached at 2.27 eV across c and 2.60 eV along c.", "Up to 9 eV, the mean ε₂, smoothed by 0.1 eV, has peaks of 9.2 at 3.2 eV, 8.6 at 5.3 eV and 7.8 at 6.0 eV.", "Light of 589 nm lies above the direct gap, so the index there is the real part of a complex one, which we haven't tested and which can change fast with the wavelength. The mean index rises by 0.4876 from 656 to 486 nm, for an Abbe number of 3.8, which doesn't count, since the crystal absorbs at or near those wavelengths.", "Sunlight (AM1.5G) offers 14.8 mA/cm² above the band gap of 1.99 eV, of which a film 500 nm thick on a mirror, with no reflection at its front, absorbs 9.9. With only the radiative loss of a perfect absorber with that gap, a film's efficiency would be 15.3%.", "The order of its spins splits polarisations that the given structure makes alike, so the spread of the onsets is unsure, and the birefringence may owe something to that order.", "Spin–orbit coupling, which is left out, narrows the band gap by an estimated 0.26 eV, and may move the onsets by as much. The absorption at 589 nm could then be much stronger."]}, "run_times": {"this_property": ["HSE06 single point with band energies (16 atoms, 18 k-points, bands at 8 k-points, spin-polarised): 83 s on 32 vCPUs (Intel Xeon).", "PBEsol+U single point (16 atoms, 6 k-points, spin-polarised): 14 s on 4 vCPUs (Intel Xeon).", "HSE06 single point (16 atoms, 18 k-points, spin-polarised): 39 s on 32 vCPUs (Intel Xeon).", "r²SCAN+rVV10 single point with independent-particle optics (16 atoms, 96 k-points, 269 bands, k·p interpolation between the k-points, spin-polarised): 1.8 min on 16 vCPUs (AMD EPYC).", "r²SCAN+rVV10 single point with independent-particle optics (16 atoms, 96 k-points, 1 k-point for the optics, 82 empty bands, spin-polarised): 2.0 min on 16 vCPUs (Intel Xeon).", "Together these used 2.1 vCPU-hours."]}}